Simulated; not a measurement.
{"formula": "C18H14O4S3", "space_group": "P2_1", "property": "refractive index and optical absorption", "method": {"name": "r²SCAN+rVV10 by independent particles, moved to HSE06's gap, without excitons, local fields, phonons or spin–orbit coupling", "program": "dft", "known_error": "In our tests on three crystals of molecules or rare-gas atoms the refractive index was 6 to 9% too high, partly because their relaxed cells are denser than the measured ones."}, "notes": ["Local fields, which are strong in a molecule or a molecular ion, would lower the index most along its bonds, and can halve the birefringence, though they hardly changed a carbonate's.", "The onsets rest on HSE06's gap, which is too narrow in such crystals, and leave out excitons, which lower a real edge and so take back much of that error, or reverse it. In our two tests, that gap lay 0.3 and 0.4 eV above the measured edge of absorption.", "Coordinates of k are in the reciprocal axes of the conventional cell.", "The remaining notes are on the crystal's structure and ground state.", "In a crystal of molecules, the gap in r²SCAN+rVV10 was typically 35 to 45% narrower than by G₀W₀ in our tests."], "structure": {"cell": {"a": 7.541, "b": 12.386, "c": 9.274, "beta": 111.76}, "sites": [["C", "2a", 0.0116, -0.0075, 0.2708], ["C", "2a", 0.0641, 0.5449, 0.6317], ["C", "2a", 0.0587, 0.5152, 0.8873], ["C", "2a", 0.0755, 0.3987, 0.2564], ["C", "2a", 0.1531, 0.1712, 0.8466], ["C", "2a", 0.2077, 0.619, 0.6975], ["C", "2a", 0.2017, 0.592, 0.9511], ["C", "2a", 0.2147, 0.4755, 0.281], ["C", "2a", 0.2773, 0.6451, 0.8553], ["C", "2a", 0.2698, 0.2971, 0.6811], ["C", "2a", 0.3022, 0.2429, 0.8314], ["C", "2a", 0.3665, 0.3266, 0.2297], ["C", "2a", 0.3838, 0.4349, 0.2678], ["C", "2a", 0.4134, 0.3579, 0.6771], ["C", "2a", 0.4354, 0.7243, 0.9005], ["C", "2a", 0.4411, 1, 0.7108], ["C", "2a", 0.4872, 0.7552, 0.7818], ["C", "2a", 0.4748, 0.2634, 0.9406], ["H", "2a", 0.0006, 0.4727, 0.9619], ["H", "2a", 0.0155, 0.5255, 0.5091], ["H", "2a", 0.0676, 0.9083, 0.7449], ["H", "2a", 0.0249, 0.2181, 0.8331], ["H", "2a", 0.1221, 0.9321, 0.3177], ["H", "2a", 0.1122, 0.1123, 0.752], ["H", "2a", 0.1357, 0.2864, 0.584], ["H", "2a", 0.1989, 0.5592, 0.3071], ["H", "2a", 0.2007, 0.1281, 0.9567], ["H", "2a", 0.2525, 0.611, 0.0735], ["H", "2a", 0.3155, 0.9616, 0.6252], ["H", "2a", 0.4262, 0.4073, 0.5853], ["H", "2a", 0.4176, 0.0061, 0.82], ["H", "2a", 0.4538, 0.0808, 0.6692], ["O", "2a", 0.2243, 0.7665, 0.4952], ["O", "2a", 0.2317, 0.8032, 0.1478], ["O", "2a", 0.3755, 0.9577, 0.0628], ["O", "2a", 0.4574, 0.6164, 0.5576], ["S", "2a", 0.1482, 0.2758, 0.217], ["S", "2a", 0.3412, 0.689, 0.6073], ["S", "2a", 0.4001, 0.8538, 0.1392]], "relaxed_in": "r²SCAN+rVV10", "starting_structure": "a measured one from the Crystallography Open Database"}, "values": {"refractive_index_at_long_wavelengths": 1.84, "electronic_permittivity": 3.4, "refractive_index_at_589_nm": 1.91, "refractive_index_at_589_nm_by_polarisation": {"at 40° from c": 1.87, "along b": 1.87, "at 18° from a": 1.97}, "birefringence_at_long_wavelengths": 0.087, "birefringence_at_589_nm": 0.104, "abbe_number": 18, "onset_of_direct_absorption_at_1_per_μm_eV": 3.48, "onset_above_band_gap_eV": 0.04, "onset_of_direct_absorption_at_10_per_μm_eV": 3.73, "direct_absorption_at_589_nm_per_μm": 0, "efficiency_of_an_ideal_solar_cell_0.5_μm_thick_by_direct_absorption_percent": 1.3}, "ground_state": {"method": "r²SCAN+rVV10", "program": "dft", "energy_above_hull_meV_per_atom": 277, "magnetic_order": "none"}, "notes_on_the_results": {"notes": ["Every transition is moved up by 0.80 eV, which makes the least direct gap 3.44 eV, as in HSE06. That is also its band gap.", "The transition across r²SCAN+rVV10's least direct gap, at the zone-boundary point k = (0.5, 0, 0), is weak: its Kane energy 2|p|²/m is 0.02 eV, as a mean over polarisations. The first transition at that point whose mean Kane energy is 1 eV or more lies 1.78 eV higher.", "Some polarisation reaches 1 per μm at 3.46 eV, and at 3.70 eV all of them do, a spread of 0.24 eV. The first polarisation lies nearly perpendicular to the ab plane and the last at 36° from a, 63° apart. In between, the strongest absorption falls back to 1.4 per μm, at 3.64 eV.", "Up to 10 eV, the mean ε₂, smoothed by 0.1 eV, has 5 peaks, of which the lowest in energy and the most prominent are 1.6 at 4.0 eV, 5.0 at 5.3 eV, 1.9 at 6.0 eV and 3.1 at 7.1 eV.", "The remaining notes are on the crystal's structure and ground state.", "Its volume ends 7% smaller than in the measured structure from which it began. The calculation leaves out thermal and zero-point expansion."]}, "run_times": {"this_property": ["HSE06 single point with band energies (78 atoms, 12 k-points, bands at 6 k-points): 84 s on 32 vCPUs (Intel Xeon).", "r²SCAN+rVV10 single point with independent-particle optics (78 atoms, 24 k-points, 320 bands, k·p interpolation between the k-points): 55 s on 16 vCPUs (AMD EPYC).", "r²SCAN+rVV10 single point with independent-particle optics (78 atoms, 24 k-points, 1 k-point for the optics, 110 empty bands): 78 s on 16 vCPUs (Intel Xeon).", "Together these used 80 vCPU-minutes."]}}